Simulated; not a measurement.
{"material": "amorphous SiO₂/largely crystalline HfO₂ with an oxide layer of 75% Ti and 25% Li", "family": "dipole layers between amorphous silica and largely crystalline hafnia", "design": {"dopant": "Li", "codopant": "Ti", "share": 75}, "added_cations_1e14_per_cm2": {"Li": 1.81, "Ti": 5.44}, "method": "Learned potentials made this structure. NEP89 quenched the two films, and PET-MAD relaxed them, and then, with every mass set to 25 u, melted the middle of the stack at 5000 K, held it at 3200 K for 4.5 ps, cooled it to 1400 K in 9 ps and then to 100 K, and relaxed it. r²SCAN at 500 eV (PAW, Γ point, dipole correction) then relaxed it for up to 12 steps, towards 0.12 eV/Å. Atoms tagged 0 stayed where the potentials put them, and those tagged 2 moved as one body. The undoped stacks' and crystalline oxides' values were calculated beforehand in the DFT code, with the same PAW files. A threshold shift is the vacuum step of a blank, which is the same stack with a layer of HfO₂, less this stack's.", "check_against_measurements": "This method missed its check: for six elements, differences between mean shifts were 0.32 V off, where 0.25 was allowed and predicting no change gives 0.44. That supports a large change's direction, and not its size. The other quantities are unchecked. No measured shift was compared for Li. Measured with Ti alone, in other stacks: about +0.25 V for 1 nm of its oxide (Maeng et al., Applied Physics Letters 96, 082905, 2010).", "limits": "There is no silicon channel, gate metal or fixed charge, and the layer was put at the interface by hand. The potentials have no explicit long-range electrostatics. PET-MAD's energies favour large dipoles more than r²SCAN's do, so it probably exaggerates differences between layers. The slab's free faces can set its gap. The melt's height is fixed by an assumed volume for each oxide, which the added thickness mostly repeats.", "note": "This is one small glass. Its step scatters from glass to glass by 0.6 to 1.2 V, depending on the layer, so only the mean of many is a prediction. A state's shares are as the DFT code divides it among the atoms, and another division would give other shares.", "zero_of_the_shifts": "The blank only adds HfO₂ to HfO₂, which should shift nothing, yet its vacuum step lies 0.26 ± 0.05 V from that of the stack with no layer, for an unknown cause. So the zero of these shifts is unsure by about that much, and those from the blank were mostly more negative than the measured ones.", "threshold_shift_of_all_cells_V": {"mean": -0.454, "standard_error": 0.077, "cells": 128, "mean_from_the_stack_with_no_layer": -0.189}, "r2SCAN": {"vacuum_step_hafnia_less_silica_eV": -1.196, "slab_gap_eV": 3.456, "highest_filled_state_shares": {"O": 0.95, "Si": 0.0, "Hf": 0.05, "Ti": 0.0, "Li": 0.0}, "lowest_empty_state_shares": {"O": 0.22, "Si": 0.01, "Hf": 0.03, "Ti": 0.74, "Li": 0.0}, "threshold_shift_V": -0.192, "largest_force_left_eV_per_angstrom": 0.112, "dopants": {"Li": {"effective_coordination_number": 2.51, "oxygen_bond_angstrom": 1.969, "share_of_its_oxygens_on_Si": 0.8, "share_of_its_oxygens_on_Hf": 0.0}, "Ti": {"effective_coordination_number": 4.42, "oxygen_bond_angstrom": 1.877, "share_of_its_oxygens_on_Si": 0.32, "share_of_its_oxygens_on_Hf": 0.55}}, "Si_O_Si_bridges": 43, "oxygens_on_one_Si": 11, "O_O_bonds": 0}, "structure_from_the_learned_potentials": {"cell_angstrom": [10.5, 10.5, 28.0], "elements": "O O O Si O O Si Si O O O O O O Si O O Si Si O O O Si O O Si Si Si Si O O O Si Si O O O O O O O O O Si O Si O O O O O O Si Si Si O Si O Si O Si O O Si O Si Si O O O O O O O Hf O O O Hf O O O Hf O O O O Hf Hf Hf O Hf Hf Hf O Hf Hf O Hf O Hf Hf O O O Hf Hf O O O O O Hf O O O Hf O O O Hf Hf O Hf O Hf Hf O O O O O O O O O Hf O O O O O O O Ti O O Ti Ti O O O Ti O O Li O Ti Li O O Ti O O O", "tags": "001010111011001110000110000011110101011110001100110011000111111100001100212122211211121222112121112111212212211112122212222121111112221122221212111111111111111111111", "positions_angstrom": [[1.993, 1.491, 8.651], [4.124, 2.274, 7.254], [2.306, 8.924, 12.21], [9.264, 4.665, 5.73], [7.584, 7.608, 8.848], [5.684, 2.677, 5.223], [4.755, 9.098, 9.072], [3.553, 3.538, 10.993], [8.746, 9.594, 10.178], [8.797, 4.752, 7.284], [3.122, 0.526, 13.686], [0.828, 5.818, 9.624], [2.145, 7.383, 7.714], [10.11, 0.345, 8.406], [3.766, 8.743, 16.086], [0.855, 0.072, 10.728], [3.681, 3.464, 9.401], [0.971, 0.713, 7.644], [4.201, 2.12, 5.648], [4.209, 0.537, 5.286], [8.827, 8.846, 5.74], [3.859, 2.109, 11.657], [7.582, 9.208, 9.105], [0.707, 1.694, 6.361], [6.186, 9.282, 5.719], [2.077, 8.446, 6.482], [9.853, 7.606, 6.049], [4.667, 9.713, 6.107], [6.22, 4.971, 11.762], [0.583, 10.146, 13.731], [9.055, 1.461, 10.78], [6.668, 5.047, 8.606], [0.854, 7.152, 8.679], [8.84, 3.133, 11.232], [7.365, 2.613, 7.353], [6.541, 6.299, 10.885], [4.688, 10.034, 7.696], [3.393, 9.415, 9.918], [0.939, 6.119, 12.452], [1.009, 8.278, 9.846], [10.023, 8.505, 15.64], [10.065, 7.369, 7.676], [2.804, 2.816, 5.075], [7.881, 3.848, 8.271], [6.142, 9.625, 9.821], [4.477, 4.976, 14.247], [1.689, 9.894, 7.086], [1.978, 3.761, 7.352], [10.026, 4.24, 11.315], [2.633, 8.805, 14.877], [3.549, 8.567, 5.806], [7.71, 10.076, 7.743], [2.142, 9.768, 13.657], [0.826, 5.143, 11.146], [2.926, 2.761, 8.221], [8.186, 3.61, 5.057], [1.425, 3.113, 5.967], [5.052, 7.457, 8.926], [9.876, 0.291, 10.039], [3.111, 5.778, 14.013], [6.427, 6.527, 9.26], [4.713, 4.588, 11.37], [6.745, 1.323, 19.103], [1.925, 9.329, 10.65], [9.304, 6.249, 5.313], [7.235, 2.443, 5.731], [7.643, 9.903, 6.132], [7.726, 0.898, 5.441], [8.544, 3.394, 9.592], [2.11, 4.155, 11.284], [0.268, 4.088, 5.396], [0.856, 7.983, 5.498], [8.246, 4.914, 22.891], [1.522, 8.296, 18.908], [1.702, 3.161, 22.515], [4.103, 3.134, 17.381], [8.244, 1.415, 22.886], [0.231, 10.162, 21.129], [9.617, 8.412, 21.416], [1.049, 5.523, 16.074], [7.615, 7.246, 14.708], [0.229, 3.164, 21.128], [7.077, 8.722, 15.884], [5.211, 8.598, 15.386], [9.39, 4.83, 19.304], [2.954, 10.169, 20.932], [9.245, 8.501, 19.299], [1.703, 10.162, 22.517], [1.703, 6.661, 22.51], [6.954, 6.662, 22.518], [6.238, 1.266, 13.016], [2.679, 3.191, 18.782], [4.369, 8.414, 21.413], [2.681, 10.139, 18.809], [2.997, 8.414, 22.883], [7.872, 10.189, 18.739], [8.159, 6.493, 18.749], [6.753, 0.082, 16.901], [6.95, 3.161, 22.515], [1.585, 1.432, 19.094], [8.001, 3.15, 18.851], [7.502, 5.351, 15.007], [0.554, 1.413, 22.943], [7.24, 8.232, 17.861], [2.997, 4.911, 22.881], [9.617, 1.412, 21.416], [0.123, 1.509, 17.612], [5.806, 8.416, 22.943], [5.479, 3.161, 21.125], [4.072, 1.28, 19.195], [9.311, 1.407, 19.23], [4.057, 8.468, 19.355], [5.301, 1.371, 17.533], [2.956, 6.664, 20.927], [9.449, 4.954, 14.502], [5.482, 6.664, 21.129], [4.364, 1.411, 21.415], [0.556, 4.915, 22.941], [7.37, 5.638, 16.96], [8.205, 10.162, 20.932], [6.952, 10.162, 22.515], [9.615, 4.913, 21.416], [8.247, 8.412, 22.889], [5.521, 4.661, 17.618], [0.556, 8.41, 22.942], [2.931, 6.843, 18.823], [10.467, 8.554, 17.629], [7.357, 3.836, 11.721], [7.67, 3.075, 14.885], [9.4, 3.311, 17.362], [4.14, 5.075, 19.13], [8.204, 6.662, 20.933], [0.231, 6.662, 21.121], [5.805, 4.912, 22.94], [5.254, 5.204, 15.654], [3.873, 10.095, 17.077], [4.368, 4.912, 21.411], [5.803, 1.412, 22.942], [2.95, 3.158, 20.928], [2.996, 1.414, 22.891], [1.322, 3.142, 17.29], [8.201, 3.166, 20.931], [9.849, 6.583, 17.619], [5.483, 10.163, 21.123], [9.826, 10.167, 15.049], [1.615, 5.095, 18.812], [0.998, 3.538, 14.114], [6.94, 1.402, 14.717], [4.422, 1.738, 13.386], [3.408, 7.417, 16.956], [6.824, 4.888, 19.203], [1.217, 10.222, 17.284], [9.67, 3.035, 14.405], [5.944, 5.355, 13.368], [5.271, 1.478, 15.322], [2.577, 7.05, 12.757], [8.003, 10.224, 14.599], [0.233, 4.796, 17.599], [7.417, 0.502, 11.613], [10.093, 1.501, 15.511], [9.158, 2.494, 12.834], [1.053, 5.256, 14.293], [9.253, 10.255, 17.267], [6.587, 3.013, 17.355], [4.181, 3.43, 13.943]]}, "structure_after_r2SCAN": {"cell_angstrom": [10.5, 10.5, 28.0], "elements": "O O O Si O O Si Si O O O O O O Si O O Si Si O O O Si O O Si Si Si Si O O O Si Si O O O O O O O O O Si O Si O O O O O O Si Si Si O Si O Si O Si O O Si O Si Si O O O O O O O Hf O O O Hf O O O Hf O O O O Hf Hf Hf O Hf Hf Hf O Hf Hf O Hf O Hf Hf O O O Hf Hf O O O O O Hf O O O Hf O O O Hf Hf O Hf O Hf Hf O O O O O O O O O Hf O O O O O O O Ti O O Ti Ti O O O Ti O O Li O Ti Li O O Ti O O O", "tags": "001010111011001110000110000011110101011110001100110011000111111100001100212122211211121222112121112111212212211112122212222121111112221122221212111111111111111111111", "positions_angstrom": [[1.993, 1.491, 8.651], [4.124, 2.274, 7.254], [2.34, 8.95, 12.204], [9.264, 4.665, 5.73], [7.585, 7.622, 8.787], [5.684, 2.677, 5.223], [4.758, 9.095, 9.066], [3.602, 3.595, 10.964], [8.748, 9.587, 10.168], [8.797, 4.752, 7.284], [3.152, 0.589, 13.621], [0.845, 5.804, 9.586], [2.145, 7.383, 7.714], [10.11, 0.345, 8.406], [3.926, 8.873, 16.051], [0.846, 0.067, 10.726], [3.662, 3.516, 9.372], [0.971, 0.713, 7.644], [4.201, 2.12, 5.648], [4.209, 0.537, 5.286], [8.827, 8.846, 5.74], [3.952, 2.168, 11.595], [7.578, 9.211, 9.101], [0.707, 1.694, 6.361], [6.186, 9.282, 5.719], [2.077, 8.446, 6.482], [9.853, 7.606, 6.049], [4.667, 9.713, 6.107], [6.26, 5.02, 11.696], [0.653, 10.142, 13.765], [9.067, 1.455, 10.815], [6.678, 5.048, 8.596], [0.854, 7.152, 8.679], [8.857, 3.144, 11.21], [7.365, 2.613, 7.353], [6.622, 6.349, 10.845], [4.688, 10.034, 7.696], [3.395, 9.411, 9.906], [0.918, 6.188, 12.372], [1.023, 8.268, 9.855], [9.7, 8.7, 15.655], [10.065, 7.369, 7.676], [2.804, 2.816, 5.075], [7.881, 3.848, 8.271], [6.14, 9.609, 9.817], [4.466, 5.087, 14.145], [1.689, 9.894, 7.086], [1.978, 3.761, 7.352], [10.07, 4.227, 11.252], [2.738, 8.886, 14.892], [3.549, 8.567, 5.806], [7.71, 10.076, 7.743], [2.223, 9.8, 13.649], [0.85, 5.151, 11.108], [2.926, 2.761, 8.221], [8.186, 3.61, 5.057], [1.425, 3.113, 5.967], [5.053, 7.452, 8.912], [9.868, 0.29, 10.04], [3.121, 5.934, 13.936], [6.443, 6.54, 9.224], [4.761, 4.674, 11.259], [6.689, 1.507, 18.985], [1.93, 9.34, 10.644], [9.304, 6.249, 5.313], [7.235, 2.443, 5.731], [7.643, 9.903, 6.132], [7.726, 0.898, 5.441], [8.557, 3.361, 9.57], [2.17, 4.226, 11.31], [0.268, 4.088, 5.396], [0.856, 7.983, 5.498], [8.18, 5.15, 22.818], [1.531, 8.474, 18.743], [1.636, 3.397, 22.442], [4.074, 3.366, 17.328], [8.178, 1.65, 22.814], [0.165, 10.398, 21.057], [9.551, 8.647, 21.343], [1.032, 5.781, 16.002], [7.567, 7.387, 14.509], [0.163, 3.399, 21.055], [7.274, 8.887, 15.73], [5.358, 8.84, 15.328], [9.34, 5.062, 19.225], [2.888, 10.405, 20.859], [9.24, 8.743, 19.239], [1.637, 10.398, 22.444], [1.637, 6.896, 22.438], [6.888, 6.897, 22.446], [6.21, 1.298, 13.092], [2.651, 3.414, 18.714], [4.303, 8.65, 21.341], [2.672, 10.346, 18.716], [2.931, 8.65, 22.81], [7.871, 10.433, 18.665], [8.116, 6.734, 18.666], [6.82, 0.438, 16.631], [6.884, 3.397, 22.443], [1.552, 1.64, 19.013], [7.972, 3.396, 18.768], [7.46, 5.53, 14.926], [0.488, 1.649, 22.87], [7.271, 8.55, 17.768], [2.931, 5.147, 22.809], [9.551, 1.648, 21.343], [0.112, 1.732, 17.559], [5.74, 8.651, 22.871], [5.413, 3.397, 21.053], [4.022, 1.507, 19.108], [9.267, 1.666, 19.167], [4.017, 8.701, 19.298], [5.26, 1.606, 17.435], [2.89, 6.899, 20.855], [9.411, 5.112, 14.454], [5.415, 6.899, 21.056], [4.298, 1.647, 21.343], [0.49, 5.15, 22.868], [7.286, 5.972, 16.864], [8.139, 10.398, 20.86], [6.886, 10.398, 22.443], [9.549, 5.148, 21.343], [8.181, 8.648, 22.816], [5.472, 4.918, 17.542], [0.49, 8.645, 22.869], [2.946, 7.046, 18.755], [10.418, 8.773, 17.574], [7.377, 3.869, 11.682], [7.661, 3.196, 14.874], [9.369, 3.549, 17.266], [4.106, 5.272, 19.093], [8.137, 6.898, 20.86], [0.165, 6.897, 21.049], [5.739, 5.148, 22.868], [5.255, 5.306, 15.544], [3.926, 10.242, 17.033], [4.302, 5.148, 21.339], [5.737, 1.647, 22.869], [2.884, 3.393, 20.856], [2.93, 1.649, 22.818], [1.297, 3.377, 17.23], [8.135, 3.401, 20.859], [9.816, 6.809, 17.563], [5.417, 10.399, 21.05], [9.848, 10.382, 14.993], [1.595, 5.334, 18.729], [0.988, 3.709, 14.109], [6.897, 1.524, 14.834], [4.438, 1.835, 13.359], [3.651, 7.521, 16.931], [6.796, 5.149, 19.104], [1.199, 10.429, 17.183], [9.632, 3.212, 14.386], [5.949, 5.432, 13.283], [5.172, 1.767, 15.301], [2.612, 7.048, 12.555], [8.081, 10.414, 14.436], [0.219, 5.033, 17.516], [7.419, 0.494, 11.792], [10.141, 1.688, 15.454], [9.179, 2.589, 12.833], [1.066, 5.42, 14.225], [9.265, 10.53, 17.229], [6.548, 3.28, 17.307], [4.117, 3.572, 13.802]]}, "run_times": ["melt and quench of 2 cells with the learned potential PET-MAD, 64 runs (165 atoms): 2,270 to 5,485 s each on 4 vCPUs (AMD EPYC, Intel Xeon).", "r²SCAN relaxation, 128 runs (165 atoms): 124 to 843 s each on 16 vCPUs (AMD EPYC, Intel Xeon).", "HSE06 single point, 4 runs (165 atoms): 485 to 1,230 s each on 16 vCPUs (AMD EPYC, Intel Xeon)."]}